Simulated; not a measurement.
{"formula": "LaH2", "space_group": "Fm-3m", "property": "relaxed structure and ground state", "method": {"name": "optB88-vdW", "program": "VASP 6.6.1", "in_general": "The crystal is relaxed with density functional theory in VASP, a plane-wave PAW code, using optB88-vdW, a nonlocal van der Waals functional, with spin. DFT starts from a learned potential's guess (PET-MAD or PET-OMat) where that lies near the starting structure, and from the starting structure too where the guess goes far. A few collinear magnetic orders are tried wherever a moment survives, and the relaxation keeps the starting symmetry unless such an order lowers it. All this is at 0 K, for perfectly ordered crystals, without zero-point energy, spin–orbit coupling or a Hubbard U. VASP gives the energies, forces and stresses, and our own optimiser moves the atoms and the cell, with the stress corrected for the finite cutoff."}, "structure": {"cell": {"a": 5.65}, "sites": [["La", "4a", 0, 0, 0], ["H", "8c", 0.25, 0.25, 0.25]], "relaxed_in": "optB88-vdW", "starting_structure": "a measured one from the Crystallography Open Database", "before_relaxation": {"space_group": "Fm-3m", "cell": {"a": 5.658}, "sites": [["La", "4a", 0, 0, 0], ["H", "8c", 0.25, 0.25, 0.25]]}}, "values": {"volume_Å3_per_atom": 15.03, "density_g_per_cm3": 5.19, "formation_energy_eV_per_atom": -0.695, "band_gap_eV": 0.0, "magnetic_order": "none"}, "measured": ["Measured at an unlisted temperature: a = 5.658 Å (Zeitschrift für Physikalische Chemie (Frankfurt Am Main) 114, 45, 1979; COD 1538926). The relaxed volume is 0.4% smaller."], "notes_on_the_results": {"notes": ["Relaxed LaH₂: space group Fm-3m, 3 atoms in the primitive cell, 15.03 Å³ per atom, 5.19 g/cm³", "Neighbours: La has 8 H at 2.45 Å and 12 La at 4.00 Å [LaH₈ cube]. H has 4 La at 2.45 Å.", "Formation energy: −0.695 eV per atom, from double hcp La (space group P6_3/mmc) and H₂ molecules.", "Magnetism: no moments. No lower state came from starting with parallel spins. The first, coarse run had moments, which died in the relaxation.", "Band gap (optB88-vdW): none, so it is a metal. The density of states at the Fermi level, averaged over about 0.1 eV, is 0.34 per eV per atom."]}, "run_times": {"this_calculation": ["VASP, optB88-vdW single point, 3 runs (3 atoms, light settings): from 20 s (5×5×5 k-mesh, spin-polarised) to 65 s (8×8×8 k-mesh) on 16 vCPUs (AMD EPYC), summing to 1.9 min.", "The learned potential PET-OMat, finite-difference Hessian to precondition DFT's relaxation, 3 runs (3 atoms): 10 to 13 s each on 4 vCPUs (AMD EPYC), summing to 35 s.", "VASP, optB88-vdW relaxation, 3 runs (3 atoms, 3 steps): from 47 s (432 k-points, spin-polarised) to 54 s (13×13×13 k-mesh) on 16 vCPUs, summing to 2.5 min.", "VASP, optB88-vdW single point with band energies (3 atoms, 1,024 k-points, bands at 96 k-points): 26 s on 16 vCPUs (Intel Xeon).", "Together these used 80 vCPU-minutes."]}}